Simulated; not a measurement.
{"formula": "Rh2InGa", "space_group": "P4/mmm", "property": "Bader charges", "method": {"name": "r²SCAN, with Bader's analysis of the density", "program": "our DFT code", "known_error": "In our tests on over 100 crystals, our DFT code's and VASP's mean charges of an element differed by 0.01 e in the median, and by about 0.3 e at most, in perchlorates, where our DFT code's match a calculation with all the electrons."}, "notes": ["A Bader charge is not an oxidation state: in a salt it's usually smaller, and in an alloy it also counts how the atoms share the space.", "Our own script averages the atoms' charges, and gives any maximum of the density on a bond between two like atoms of a non-metal or metalloid to those atoms.", "Electrons between the atoms, as in an electride, count as an atom's unless the density has a maximum there."], "values": {"mean_charges_e": {"Rh": -0.66, "In": 0.66, "Ga": 0.67}, "mean_basin_volumes_Å3": {"Rh": 17.0, "In": 15.0, "Ga": 10.9}}, "structure": {"cell": {"a": 3.007, "c": 6.634}, "sites": [["Rh", "2g", 0, 0, 0.2764], ["In", "1c", 0.5, 0.5, 0], ["Ga", "1d", 0.5, 0.5, 0.5]], "relaxed_in": "r²SCAN", "starting_structure": "a calculated one from the Alexandria database"}, "ground_state": {"method": "r²SCAN", "program": "our DFT code", "energy_above_hull_meV_per_atom": 9, "magnetic_order": "none"}, "run_times": {"this_property": ["Our DFT code, r²SCAN single point with Bader charges (4 atoms, 3,388 k-points): 17 s on 4 vCPUs (AMD EPYC)."]}}